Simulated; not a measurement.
{"formula": "CsK2In3F12", "space_group": "R-3m", "property": "electric field gradients and quadrupole couplings", "method": {"name": "r²SCAN", "program": "dft", "known_error": "In our tests on 74 crystals, 83 quadrupole couplings of various elements lay typically 10% from the measured ones, and within 25% four times in five, though small ones can be far off."}, "notes": ["The gradients are for atoms at rest. Vzz is the tensor's principal value of largest size. A coupling is the size of eQVzz/h, for the isotope's tabulated quadrupole moment Q (Stone, IAEA, INDC(NDS)-0833, 2021). A site's number counts its element's sites in the structure's order.", "Spin–orbit coupling is left out, which can move the gradients at and beside In. In our tests it moved some heavy elements' by next to nothing, and Bi's in Bi₂Se₃ by over half.", "The remaining notes are on the crystal's structure and ground state.", "The gap of a halide in r²SCAN is typically 25 to 35% too narrow, by our tests."], "values": {"sites": {"Cs": {"Vzz_1e21_V_per_m2": 6.92, "asymmetry": 0.0, "isotope": "133Cs", "quadrupole_coupling_size_MHz": 0.574, "highest_NQR_line_MHz": 0.123}, "K": {"Vzz_1e21_V_per_m2": -1.17, "asymmetry": 0.0, "isotope": "39K", "quadrupole_coupling_size_MHz": 1.7, "highest_NQR_line_MHz": 0.849}, "In": {"Vzz_1e21_V_per_m2": -13.1, "asymmetry": 0.0, "Vzz_axis": "towards a neighbouring F", "isotope": "115In", "quadrupole_coupling_size_MHz": 244, "highest_NQR_line_MHz": 40.6}, "F1": {"Vzz_1e21_V_per_m2": 9.53, "asymmetry": 0.33}, "F2": {"Vzz_1e21_V_per_m2": 9.81, "asymmetry": 0.04}}}, "structure": {"cell": {"a": 7.98, "c": 19.029}, "sites": [["Cs", "3a", 0, 0, 0], ["K", "6c", 0, 0, 0.3615], ["In", "9d", 0.5, 0, 0.5], ["F", "18h", 0.1264, 0.8736, 0.1452], ["F", "18h", 0.1347, 0.8653, 0.73]], "relaxed_in": "r²SCAN", "starting_structure": "a calculated one from the Alexandria database"}, "ground_state": {"method": "r²SCAN", "program": "dft", "energy_above_hull_meV_per_atom": 51, "magnetic_order": "none"}, "notes_on_the_results": {"notes": ["Among the atoms of In, Vzz lies along 3 different directions.", "By Löwdin's projections, In's p orbital along the axis of Vzz holds 0.33 electrons, and the two across it 0.32 each on average. These counts move charge from anions to cations, so they compare only between sites with like neighbours, and to about 0.03 electron. In our tests an imbalance of under 0.2 electron followed the gradient poorly."]}, "run_times": {"this_property": ["r²SCAN single point with electric field gradients (18 atoms, 5×5×5 k-mesh): 11 s on 4 vCPUs (Intel Xeon).", "r²SCAN single point (18 atoms, 5×5×5 k-mesh): 18 s on 4 vCPUs (Intel Xeon).", "Together these used 1.9 vCPU-minutes."]}}